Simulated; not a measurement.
{"material": "amorphous Al₇₆Hf₁₃Zr₁₁ oxynitride with 37% N", "family": "amorphous high-κ oxides", "design": {"base": "Al", "second": "Hf", "second_percent": 13, "third": "Zr", "third_percent": 11, "fourth": null, "fourth_percent": 0, "nitrogen": 37}, "nominal_atomic_percent": {"Al": 32.11, "Hf": 5.49, "N": 21.37, "O": 36.39, "Zr": 4.65}, "method": "One cell of this glass, which learned potentials quenched from the melt and DFT then relaxed. One cell's values scatter about the glass's. Springs kept the hot anions from pairing. So fast a quench leaves more disorder than a real glass has, and the composition may really crystallise or unmix. VASP then calculated the cells in r²SCAN+rVV10 at one k-point, without spin. A cell counts as relaxed if no force is over 0.15 eV/Å. A learned potential proposes how the ions follow a strain or a field, and directions in which it slides are pinned. That can leave one cell's modulus a fifth too high. The moduli are Voigt's averages, an upper bound. Neighbours are counted within 1.32 times the cation's usual distance to its three nearest anions, and their means are over the cations. The mean bond length averages each kind of bond's median. The formation energy is from the elements' crystals and molecules, whose runs had their own cutoff and k-meshes, with no correction. The electrons' responses are plain r²SCAN's. The spectrum is of independent electrons on a finer mesh, with the empty bands raised by HSE06's shift. Tauc's line is fitted where α is 30,000 to 200,000 per cm, and no gap is given where it ends well below the cells' lowest transitions. The index is at 633 nm, from ε∞ in a finite field, with that spectrum's dispersion.", "check_against_measurements": {"summary": "Against measurements on dense films and bulk glasses of oxides and oxynitrides, this method's mean error, and its root-mean-square error in a change, were: density 1% low and 5% (45 cases); Young's modulus 18% low and 21% (29 cases); index 1% high and 3% (34 cases); dielectric constant κ 3% low and 37% (76 cases); Tauc gap 13% low and 23% (31 cases, and 1 with no value). Over amorphous materials of all sorts, they were 1% high and 2% for 50 bond lengths, and 1% high and 13% for 53 coordination numbers. No formation energy or thermal conductivity was compared.", "properties": {"density": {"bar": "met", "least_change_taken_as_resolved": "12%"}, "Young's modulus": {"bar": "missed, with an error in a change of 21% (23% among films), against a bar of 11% and 64% for predicting no change", "least_change_taken_as_resolved": "26%"}, "refractive index": {"bar": "missed, with an error in a change of 4.1% among films, against a bar of 3.5% and 19% for predicting no change", "least_change_taken_as_resolved": "7%"}, "dielectric constant κ": {"bar": "missed, with an error in a change of 37% (45% among films), against a bar of 15% and 90% for predicting no change", "least_change_taken_as_resolved": "57%"}, "Tauc gap": {"bar": "missed, with an error in a change of 23%, against a bar of 9% and 39% for predicting no change", "least_change_taken_as_resolved": "26%"}, "mean bond length": {"bar": "missed, with an error in a change of 2.7% among films, against a bar of 2% and 22% for predicting no change", "least_change_taken_as_resolved": "4%"}, "mean coordination number": {"bar": "missed, with an error in a change of 13% (15% among films), against a bar of 10% and 69% for predicting no change", "least_change_taken_as_resolved": "17%"}}}, "atoms_in_the_cell": {"Al": 32, "Hf": 6, "N": 22, "O": 37, "Zr": 5}, "density_g_per_cm3": 4.572, "youngs_modulus_gpa": 183.285, "mean_coordination": 4.721, "mean_bond_length_angstrom": 1.94, "formation_energy_ev_per_atom": -2.587, "bulk_modulus_gpa": 152.378, "shear_modulus_gpa": 70.52, "failures": [], "structure_from_the_learned_potential": {"cubic_cell_side_angstrom": 10.616, "positions_angstrom": {"Al": [[4.964, 8.801, 6.878], [3.5, 6.543, 5.828], [5.075, 1.125, 7.519], [5.64, 9.994, 9.91], [5.802, 9.688, 3.867], [9.77, 6.267, 1.992], [4.071, 8.124, 1.328], [3.03, 8.962, 4.292], [4.454, 1.773, 4.594], [8.566, 0.617, 5.428], [5.078, 4.785, 4.277], [7.113, 3.076, 6.012], [7.034, 2.587, 0.096], [1.082, 8.606, 1.877], [8.359, 7.409, 0.167], [1.895, 8.867, 6.949], [4.889, 5.387, 10.564], [3.393, 6.416, 8.473], [2.503, 6.127, 2.997], [6.458, 6.812, 2.364], [0.038, 9.683, 9.434], [9.662, 6.474, 8.777], [4.642, 3.867, 7.074], [10.36, 3.45, 9.463], [7.328, 4.537, 9.023], [9.267, 8.482, 6.904], [8.239, 10.549, 0.447], [0.313, 3.741, 2.121], [6.554, 7.326, 8.818], [7.779, 4.585, 2.339], [7.132, 1.517, 2.957], [2.509, 9.143, 9.82]], "Hf": [[9.775, 3.48, 4.837], [1.317, 5.799, 10.575], [1.12, 0.895, 4.279], [3.703, 0.431, 2.037], [0.068, 6.953, 4.899], [2.792, 2.924, 9.862]], "N": [[4.032, 9.548, 0.189], [8.485, 3.128, 9.522], [1.207, 2.23, 5.835], [7.929, 6.287, 1.553], [9.495, 4.59, 2.889], [1.166, 2.495, 8.609], [6.767, 0.818, 10.245], [3.97, 2.423, 8.208], [9.083, 2.307, 6.553], [2.345, 7.218, 4.502], [3.221, 4.878, 10.123], [3.426, 7.844, 7.17], [10.181, 6.72, 0.212], [1.633, 9.99, 8.395], [5.238, 3.291, 5.32], [10.452, 7.768, 2.927], [7.879, 6.234, 9.322], [0.324, 5.108, 8.719], [3.216, 5.11, 7.047], [8.649, 7.767, 4.918], [0.322, 5.004, 5.471], [5.411, 0.843, 3.198]], "O": [[9.911, 10.565, 4.38], [6.672, 8.423, 2.946], [0.262, 2.403, 3.235], [1.264, 5.26, 2.087], [9.724, 8.347, 8.722], [8.023, 4.545, 5.409], [2.463, 7.403, 1.633], [8.732, 8.95, 1.021], [5.052, 6.48, 9.145], [3.708, 4.963, 3.289], [1.912, 9.897, 2.885], [6.75, 8.593, 10.005], [0.379, 8.194, 6.43], [1.055, 9.389, 0.283], [2.093, 10.0, 5.544], [5.202, 6.211, 5.366], [9.03, 6.637, 7.057], [6.392, 4.291, 7.504], [3.386, 1.79, 0.715], [4.226, 9.025, 2.854], [4.06, 0.922, 6.108], [2.968, 1.544, 3.603], [7.846, 2.133, 4.451], [0.642, 3.543, 0.396], [8.253, 0.457, 2.138], [5.129, 10.084, 8.156], [6.671, 1.6, 7.097], [6.465, 7.87, 7.153], [8.783, 10.199, 6.955], [6.479, 5.312, 3.354], [4.718, 9.153, 5.177], [7.191, 2.962, 1.839], [5.07, 6.665, 1.247], [9.473, 0.309, 9.788], [7.355, 10.199, 4.597], [6.088, 4.097, 10.321], [2.297, 7.364, 9.55]], "Zr": [[8.435, 1.337, 8.179], [7.413, 6.43, 5.78], [2.184, 1.192, 7.263], [8.717, 9.133, 3.229], [1.299, 4.168, 7.042]]}}, "structure_relaxed_by_dft": {"cubic_cell_side_angstrom": 10.612, "positions_angstrom": {"Al": [[4.959, 8.797, 6.878], [3.504, 6.542, 5.834], [5.055, 1.123, 7.518], [5.636, 9.994, 9.907], [5.798, 9.682, 3.871], [9.768, 6.267, 1.985], [4.069, 8.123, 1.329], [3.029, 8.965, 4.293], [4.456, 1.765, 4.594], [8.56, 0.615, 5.423], [5.082, 4.778, 4.28], [7.118, 3.07, 6.014], [7.039, 2.593, 0.091], [1.079, 8.603, 1.866], [8.35, 7.411, 0.169], [1.891, 8.865, 6.946], [4.892, 5.392, 10.552], [3.387, 6.4, 8.491], [2.512, 6.118, 2.998], [6.454, 6.803, 2.363], [0.033, 9.671, 9.434], [9.661, 6.476, 8.786], [4.643, 3.866, 7.081], [10.358, 3.45, 9.459], [7.332, 4.54, 9.014], [9.266, 8.463, 6.894], [8.235, 10.541, 0.447], [0.321, 3.741, 2.119], [6.556, 7.329, 8.814], [7.783, 4.589, 2.346], [7.129, 1.527, 2.946], [2.508, 9.144, 9.81]], "Hf": [[9.783, 3.462, 4.828], [1.32, 5.808, 10.597], [1.124, 0.886, 4.263], [3.699, 0.43, 2.04], [0.08, 6.945, 4.881], [2.793, 2.931, 9.86]], "N": [[4.031, 9.55, 0.188], [8.485, 3.125, 9.514], [1.176, 2.229, 5.827], [7.934, 6.288, 1.561], [9.501, 4.588, 2.889], [1.157, 2.491, 8.605], [6.759, 0.821, 10.256], [3.954, 2.429, 8.201], [9.054, 2.295, 6.542], [2.352, 7.21, 4.502], [3.217, 4.897, 10.075], [3.42, 7.839, 7.177], [10.182, 6.73, 0.207], [1.618, 9.989, 8.39], [5.241, 3.285, 5.327], [10.451, 7.766, 2.923], [7.878, 6.234, 9.335], [0.317, 5.107, 8.711], [3.213, 5.112, 7.044], [8.676, 7.776, 4.935], [0.332, 4.997, 5.456], [5.415, 0.84, 3.195]], "O": [[9.903, 10.574, 4.368], [6.668, 8.412, 2.958], [0.282, 2.397, 3.221], [1.264, 5.264, 2.096], [9.72, 8.344, 8.714], [8.025, 4.54, 5.406], [2.462, 7.397, 1.637], [8.736, 8.947, 1.022], [5.055, 6.486, 9.14], [3.708, 4.946, 3.289], [1.911, 9.896, 2.875], [6.757, 8.601, 10.0], [0.385, 8.167, 6.43], [1.054, 9.39, 0.282], [2.08, 9.992, 5.534], [5.204, 6.204, 5.367], [9.01, 6.625, 7.068], [6.395, 4.283, 7.502], [3.377, 1.784, 0.707], [4.226, 9.036, 2.848], [4.049, 0.925, 6.102], [2.975, 1.537, 3.607], [7.839, 2.133, 4.442], [0.654, 3.554, 0.392], [8.247, 0.46, 2.134], [5.119, 10.081, 8.155], [6.654, 1.598, 7.103], [6.463, 7.873, 7.151], [8.795, 10.19, 6.946], [6.473, 5.302, 3.349], [4.709, 9.147, 5.178], [7.194, 2.969, 1.834], [5.066, 6.662, 1.249], [9.466, 0.306, 9.786], [7.347, 10.196, 4.6], [6.086, 4.098, 10.308], [2.299, 7.366, 9.555]], "Zr": [[8.424, 1.325, 8.18], [7.417, 6.427, 5.78], [2.161, 1.203, 7.269], [8.713, 9.129, 3.227], [1.299, 4.185, 7.039]]}}, "run_times": ["melt and quench on the learned potential PET-MAD-S 1.6 (with VASP's single points, to correct its pressure), 6 runs (97 to 104 atoms): 2,750 to 5,029 s each on 4 vCPUs (AMD EPYC, Intel Xeon).", "r²SCAN+rVV10 relaxation in VASP, 6 runs (97 to 104 atoms): 207 to 479 s each on 16 vCPUs (AMD EPYC, Intel Xeon).", "r²SCAN response to a field in VASP, 4 runs (97 to 104 atoms): 1,164 to 2,483 s each on 16 vCPUs (AMD EPYC).", "r²SCAN+rVV10 force constants in VASP, 4 runs (97 to 104 atoms): 406 to 432 s each on 16 vCPUs (AMD EPYC, Intel Xeon).", "r²SCAN+rVV10 elastic constants in VASP, 6 runs (97 to 104 atoms): 642 to 1,101 s each on 16 vCPUs (AMD EPYC, Intel Xeon).", "HSE06 levels in VASP, 4 runs (97 to 104 atoms): 131 to 181 s each on 16 vCPUs (AMD EPYC, Intel Xeon).", "r²SCAN optical spectrum in VASP, 4 runs (97 to 104 atoms): 342 to 580 s each on 16 vCPUs (AMD EPYC, Intel Xeon)."]}